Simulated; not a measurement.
{"formula": "RuSbO4", "space_group": "I4_1md", "property": "infrared spectrum", "method": {"name": "r²SCAN, from the harmonic vibrations at Γ and the Born charges, with those charges from Berry phases, and with the electronic permittivity in HSE06", "program": "dft", "known_error": "In our tests of r²SCAN on 200 measured infrared and Raman lines of 41 crystals, half of the frequencies were within 1.6% and nine in ten within 7%, soft ones worst, but no intensity was compared with a measurement; none of those tests was on a magnet."}, "notes": ["In our tests HSE06's electronic permittivity was 5% below the measured one in MnO, and 7 to 25% below PBEsol+U's in four oxides.", "By symmetry, the optical modes are 6B1 + 2B2, seen in Raman spectra alone; 5A1 + 9E, seen in both Raman and infrared spectra; and 2A2, seen in neither.", "Only a few kinds of bond are examined in naming a mode's motion, so it may also stretch others.", "The lines are at their harmonic, transverse frequencies. Stability away from Γ wasn't calculated. Intensities are areas, averaged over directions and for a mole of the formula as it's written. A relative one has the largest as 100, and is null where symmetry forbids the line. Brackets give the direction of the field that is absorbed. Only the main shares of the kinetic energy are given.", "The values leave out spin–orbit coupling.", "The remaining notes are on the crystal's structure and ground state.", "The magnetic orders were compared without spin–orbit coupling, which is strong on Ru, and can change which is lowest.", "r²SCAN can choose the wrong magnetic order, or give one to a crystal that really has none."], "caution": "The crystal's structure or ground state is in some doubt; see the notes after the results.", "values": {"infrared_active_lines": 14, "strongest_line_cm-1": 631, "its_intensity_km_per_mol": 1938, "total_intensity_km_per_mol": 3837, "highest_polar_longitudinal_frequency_cm-1": 741, "lines": [{"frequency_cm-1": 123, "symmetry": "B2", "relative_intensity": null, "raman_active": true, "kinetic_energy": "O 100%"}, {"frequency_cm-1": 155, "symmetry": "E (⊥ c)", "relative_intensity": 6, "raman_active": true, "kinetic_energy": "Sb 40%, Ru 31%, O 29%"}, {"frequency_cm-1": 194, "symmetry": "B1", "relative_intensity": null, "raman_active": true, "kinetic_energy": "Sb 59%, Ru 35%"}, {"frequency_cm-1": 220, "symmetry": "E (⊥ c)", "relative_intensity": 1, "raman_active": true, "kinetic_energy": "Sb 54%, Ru 41%"}, {"frequency_cm-1": 267, "symmetry": "E (⊥ c)", "relative_intensity": 12, "raman_active": true, "kinetic_energy": "O 83%, Sb 17%"}, {"frequency_cm-1": 273, "symmetry": "A2", "relative_intensity": null, "raman_active": false, "kinetic_energy": "O 100%"}, {"frequency_cm-1": 281, "symmetry": "B2", "relative_intensity": null, "raman_active": true, "kinetic_energy": "O 100%"}, {"frequency_cm-1": 287, "symmetry": "E (⊥ c)", "relative_intensity": 2, "raman_active": true, "kinetic_energy": "Ru 61%, O 21%, Sb 18%"}, {"frequency_cm-1": 329, "symmetry": "A1 (∥ c)", "relative_intensity": 3, "raman_active": true, "kinetic_energy": "Sb 48%, Ru 46%"}, {"frequency_cm-1": 330, "symmetry": "E (⊥ c)", "relative_intensity": 19, "raman_active": true, "kinetic_energy": "O 60%, Sb 20%, Ru 20%"}, {"frequency_cm-1": 338, "symmetry": "B1", "relative_intensity": null, "raman_active": true, "kinetic_energy": "Ru 59%, Sb 36%"}, {"frequency_cm-1": 369, "symmetry": "A2", "relative_intensity": null, "raman_active": false, "kinetic_energy": "O 100%"}, {"frequency_cm-1": 488, "symmetry": "A1 (∥ c)", "relative_intensity": 42, "raman_active": true, "kinetic_energy": "O 88%", "motion": "stretches Ru–O and Sb–O"}, {"frequency_cm-1": 505, "symmetry": "B1", "relative_intensity": null, "raman_active": true, "kinetic_energy": "O 94%", "motion": "stretches Ru–O"}, {"frequency_cm-1": 507, "symmetry": "E (⊥ c)", "relative_intensity": 0, "raman_active": true, "kinetic_energy": "O 100%", "motion": "stretches Ru–O and Sb–O"}, {"frequency_cm-1": 538, "symmetry": "E (⊥ c)", "relative_intensity": 0, "raman_active": true, "kinetic_energy": "O 97%", "motion": "stretches Sb–O and Ru–O"}, {"frequency_cm-1": 557, "symmetry": "B1", "relative_intensity": null, "raman_active": true, "kinetic_energy": "O 98%", "motion": "stretches Sb–O and Ru–O"}, {"frequency_cm-1": 575, "symmetry": "E (⊥ c)", "relative_intensity": 7, "raman_active": true, "kinetic_energy": "O 95%", "motion": "stretches Ru–O"}, {"frequency_cm-1": 575, "symmetry": "A1 (∥ c)", "relative_intensity": 5, "raman_active": true, "kinetic_energy": "O 86%", "motion": "stretches Ru–O and Sb–O"}, {"frequency_cm-1": 631, "symmetry": "E (⊥ c)", "relative_intensity": 100, "raman_active": true, "kinetic_energy": "O 90%", "motion": "stretches Sb–O"}, {"frequency_cm-1": 675, "symmetry": "A1 (∥ c)", "relative_intensity": 0, "raman_active": true, "kinetic_energy": "O 99%", "motion": "stretches Sb–O"}, {"frequency_cm-1": 720, "symmetry": "B1", "relative_intensity": null, "raman_active": true, "kinetic_energy": "O 100%", "motion": "stretches Ru–O"}, {"frequency_cm-1": 725, "symmetry": "A1 (∥ c)", "relative_intensity": 0, "raman_active": true, "kinetic_energy": "O 98%", "motion": "stretches Ru–O and Sb–O"}, {"frequency_cm-1": 747, "symmetry": "B1", "relative_intensity": null, "raman_active": true, "kinetic_energy": "O 98%", "motion": "stretches Sb–O"}]}, "structure": {"cell": {"a": 6.551, "c": 6.303}, "sites": [["Ru", "4a", 0, 0, 0], ["Sb", "4a", 0, 0, 0.4913], ["O", "8b", 0, 0.1923, 0.7377], ["O", "8b", 0, 0.1953, 0.248]], "relaxed_in": "r²SCAN", "starting_structure": "a calculated one from the Alexandria database"}, "ground_state": {"method": "r²SCAN", "program": "dft", "energy_above_hull_meV_per_atom": 0, "magnetic_order": "antiferromagnetic"}, "notes_on_the_results": {"notes": ["The Born charges, as means over directions and each element's atoms, are 2.33 for Ru, 4.98 for Sb and −1.83 for O. A line's dipole needn't follow from the mean Born charges, since their principal values run from 1.33 to 4.20 for Ru and from −2.99 to −0.85 for O.", "The remaining notes are on the crystal's structure and ground state.", "Without a U, the gap in r²SCAN of a compound with moments on an open d shell can be several times too narrow."]}, "run_times": {"this_property": ["r²SCAN finite-difference Γ-point phonons with their ground state (12 atoms, 192 k-points, spin-polarised): 6.2 min on 16 vCPUs (Intel Xeon).", "r²SCAN single point with Berry-phase polarisation, 15 runs (12 atoms, 7×7×7 k-mesh, spin-polarised): 10 to 47 s each on 16 vCPUs, summing to 5.6 min.", "HSE06 single point (12 atoms, 4×4×4 k-mesh, spin-polarised): 37 s on 16 vCPUs (Intel Xeon).", "HSE06 DFPT permittivity and Born charges with their ground state (12 atoms, 4×4×4 k-mesh, further k-points of its own for the field's response, spin-polarised): 2.1 min on 32 vCPUs (AMD EPYC).", "Together these used 4.5 vCPU-hours."]}}